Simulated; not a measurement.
{"title": "A matched pair for the selective deposition of Ru: Ru(EtCp)(dmpd), with AcOH as the inhibitor, on Cu(111) and on SiOCH", "precursor": "Ru(EtCp)(dmpd) [(2,4-dimethylpentadienyl)(ethylcyclopentadienyl)ruthenium]", "inhibitor": "AcOH [acetic acid]", "co-reactant": "H₂ [hydrogen]", "series": ["Selective deposition: each precursor, after AcOH [acetic acid], on two surfaces. The first is bare Cu(111), and the second is methylated amorphous SiO₂ (a model of SiOCH), with 2.8 Si–CH₃ and 1.4 OH per nm²", "Selective deposition: Ru(EtCp)(dmpd) [(2,4-dimethylpentadienyl)(ethylcyclopentadienyl)ruthenium], after each inhibitor, on two surfaces. The first is bare Cu(111), and the second is methylated amorphous SiO₂ (a model of SiOCH), with 2.8 Si–CH₃ and 1.4 OH per nm²"], "method": "Plane-wave PAW DFT, on periodic slabs. Learned potentials quenched any glass and proposed the poses and paths, and r²SCAN+rVV10 refined the lowest, so it gives the structures, bond lengths and charges. The other functionals' energies are single points on those structures, with hybrids only where the slab has a gap. A lower pose or path may exist, and only a few sorts of first reaction were searched. On a layer those were up to three sorts at what is left of the surface, and one attack on the inhibitor.", "known_errors": "Such calculations failed our test of whether they predict a measured selectivity. A kinetic rule, which we fixed beforehand, turned their energies into a call of growth on one surface, on the other, or with no selectivity. It was right for 22 of 50 published cases (44%), where always saying “no selectivity” is right for 25. Of the 25 selective cases it got 6 and had 3 backwards, and it called 9 of the other 25 selective. Where all the functionals agreed it was right for 19 of 38. On 24 further cases it got 11, as does that same guess. This tests the slabs, the energies and that rule together, and says nothing of any one energy's accuracy. The simpler comparisons of rates that are given here weren't tested themselves, and neither they nor the methods' agreement should be read as a forecast of whether or where a film grows. Each surface is one small, ideal patch, which is taken to stay as it is. A rate is that of the most reactive site that was found, however scarce, so a face with few such sites can seem as reactive as one with many. Steps, grain boundaries, dirt, later reactions, the precursor's decomposition in the gas and the growth of nuclei are left out, so a ratio of first steps' rates isn't a film's selectivity. This method's transition states missed our check against measurements: r²SCAN+rVV10 put 18 of 19, mostly of small molecules on silicon and metals, lower against the gas than experiments do, and was off by 0.38 eV on average (76% of their mean size, or 3.7 decades in a rate at 250 °C), and rev-vdW-DF2 by 0.30 eV (59%). A second check judged r²SCAN+rVV10's mean errors by pass marks that we fixed beforehand. Its measurements are mostly of small molecules, and its desorptions mostly of weakly bound ones, near 200 K. The 55 free-energy barriers to desorption from metals were 22% off, mostly too high, which passes, but is no better than guessing one value for all (rev-vdW-DF2 was 30% off, mostly too low, and misses). Without Au and Ag r²SCAN+rVV10's error is 32%, which would miss. The 31 on bare oxides and graphite were 18% off, which passes (rev-vdW-DF2 was 29% off, and misses). The 20 prefactors of desorption were 1.5 decades off, mostly too high, which only just passes, but is no better than guessing one value for all. The 16 free-energy barriers to a first reaction on metals were 26% off, mostly too low, which misses (rev-vdW-DF2 was 26% off, mostly too low, and misses). The 14 free-energy barriers to a layer's decomposition on metals were 51% off, mostly too high, which misses, and is no better than guessing one value for all (rev-vdW-DF2 was 50% off, and misses). The worst was four times too high, in a perfect layer that left its fragments no free site, and 3 more layers gave no value. The 10 chances that a precursor reacts at a collision were 4.2 decades off, too high in 8, which misses, and is no better than guessing one value for all (rev-vdW-DF2 was 4.0 decades off, too high in 8, and misses). About half of those references are our estimates from the dose that saturates a face, whereas the calculation is for its best site. The 12 chances that H₂ or CH₄ reacts at a collision with a metal were 1.6 decades off, too high in 12, which passes (rev-vdW-DF2 was 1.0 decades off, too high in 10, and passes). The 43 full layers' densities were 27% off, which misses. On metals the outcome was right for 42 of 43 molecules that react on heating, and 18 of 27 that leave whole, which misses. Another 5 of its slowest cases hadn't ended. No rate was checked for a precursor of Mo, Ru or Hf, on a native oxide, or for any precursor on a layer. The SiOCH slab may not be in its lowest form. ", "definitions": "Energies are electronic ones, in eV, with no zero-point term. A binding energy, a top and a reaction energy count from the surface and the molecule apart, and are negative where they lie lower. A reaction's top is its highest saddle, or what stands in for one, and its products may lie higher still. Its barrier is that top above the whole molecule's bound state, as it's given. No barrier was searched between that state and the gas or a path's start, so the desorption barrier is taken as the binding's size. A reaction's values are those of the site where its path was followed, and its product may lie lower at another. A table of the fastest reaction's rates takes each method's own fastest at each temperature. But on a layer each reaction's way in from the gas was followed too, and gives the top where it's the harder step. A layer's loss counts from the intact layer, with any co-reactant apart. It's that of one of the better-held molecules, so a weaker one may go sooner, and the last ones later. A method that has no value for it is given r²SCAN+rVV10's in the fates. Those and the uptakes are a freshly dosed layer's, before any co-reactant. A star marks what is bound to the surface, and ·H a molecule or ligand that has taken up a hydrogen.", "rates": {"about": "Rates are by transition-state theory, from each named method's energies on r²SCAN+rVV10's structures, with a value for each temperature. The spread is the range of the methods' logarithms. rev-vdW-DF2 and optB88-vdW are close kin, so their agreement shows little. Gases are ideal, with their translation, rigid rotation, symmetry number and spin. Calculated vibrations are r²SCAN+rVV10's harmonic ones, of the whole molecule and of the surface's light atoms that it engages. A small imaginary one counts as real, and any under 50 cm⁻¹ is raised to that. Estimated vibrations come from a rule of ours, which turns a gas's rigid motions into soft vibrations and is fitted to calculated ones, so their prefactors are only typical ones. On 919 calculated states, most of them outside that fit, it misses the free energy's thermal part by 12% on average (about 13-fold in a rate at 280 °C), and by far more with bulky ligands, so it's shifted to match a like calculated state where there is one. For a bulky precursor that is bonded or reacting on an insulator's layer, that shift instead comes from fits of ours to how tightly its structure is held, made on about 4,000 calculated states. With each face left out in turn, they miss those states' thermal part by 5% on average (about threefold in a rate at 250 °C). They're less sure in the most crowded states, and at a top that is no saddle. On a conductor's layer the same fits are used, and are less sure, since they were made on insulators. They're corrected there by half of their mean miss on the clean face, for that precursor or else for others. Every site is taken to cover 0.2 nm², to match the calculated one, to ignore its neighbours and to trap each molecule that strikes it while it's empty. Desorption follows from that by detailed balance. “At once” marks a constant over kT/h, about 10¹³ s⁻¹, where this theory fails and no spread is given. A reaction's rate is how fast an unreacted site is converted for good, if that were its only reaction. A product can fall back until its by-product leaves, or until a further step uses it up, which is assumed to take a second. Only the time that a site spends unreacted is counted, so a rate can exceed that step's. A layer's group that leaves as a molecule counts as lost only once it's in the gas. An H atom that splits off an arriving molecule on a metal is assumed not to return. The rate includes the wait for a molecule, so it can't exceed the collisions, and methods that all reach that limit may still differ on the barrier. Tunnelling, other conformers and a weakly bound molecule's free gliding are left out, so the spread isn't the whole error. These are single steps on an ideal face, and not rates of growth.", "celsius": [150, 250, 350], "pressures_Pa": {"precursor": 10, "inhibitor": 100, "co-reactant": 100}}, "surfaces": {"Cu(111)": {"is": "bare Cu(111)", "work_function_eV": {"r²SCAN+rVV10": 4.93}}, "SiOCH": {"is": "methylated amorphous SiO₂ (a model of SiOCH), with 2.8 Si–CH₃ and 1.4 OH per nm²", "note": "This is one patch of 1.5 nm² of one glass, whose sites differ from each other and from other patches'. It has strained small rings, and hollows about 5 Å deep. Its methyls are all on top, where a real low-k film also has them inside, and often pores.", "slab's_band_edges_from_the_vacuum_eV": {"r²SCAN+rVV10": {"highest_filled": -7.73, "lowest_empty": -1.43}, "HSE06-D3(BJ)": {"highest_filled": -8.57, "lowest_empty": -1.24}}}}, "precursor_on_the_clean_surfaces": {"Cu(111)": {"cell": "0.88 nm², 64 atoms before the gas, 4×4 k-points and 510 eV", "doubts": ["Some of these results are doubtful; see the notes after them."], "whole_molecule": {"shortest_distances_Å": {"its H to the face's Cu": 2.24}, "bader_charge_of_the_bound_molecule_e": -0.02, "binding_energy_eV": {"r²SCAN+rVV10": -1.16, "rev-vdW-DF2": -0.9, "optB88-vdW": -1.16, "spread": "0.26 eV (22%)"}, "vibrations": "calculated", "desorption": {"log10_prefactor_per_second_at_250_C": 17.4, "log10_rate_constant_per_second": {"r²SCAN+rVV10": [4.2, 6.8, 8.4], "rev-vdW-DF2": [7.2, 9.2, 10.5], "optB88-vdW": [4.2, 6.7, 8.4], "spread": [3.0, 2.5, 2.1]}}}, "fastest_reaction_by_r²SCAN+rVV10_at_250_C": {"equation": "Ru(EtCp)(dmpd) → C₁₄H₁₉Ru* + H*, by C–H scission", "doubts": ["Some of these results are doubtful; see the notes after them."], "sort": "scission of one of its C–H bonds", "lengths_at_its_top_Å": {"C–H, parting": 1.62}, "bader_charge_of_the_gas's_atoms_at_its_end_e": -0.64, "reaction_energy_eV": {"r²SCAN+rVV10": -1.04, "rev-vdW-DF2": -0.49, "optB88-vdW": -0.63, "spread": "0.55 eV (53%)"}, "vibrations": "calculated", "log10_prefactor_per_second_at_250_C": 12.5, "notes_on_the_results": {"doubts": ["By r²SCAN+rVV10 at 250 °C its H could return within a second, so its rate holds only if that H is carried off.", "On its path the molecule comes near its periodic image, so the values include that contact."]}}, "other_reactions": [{"equation": "Ru(EtCp)(dmpd) → Ru(dmpd)* + EtCp*", "doubts": ["Some of these results are doubtful; see the notes after them."], "r²SCAN+rVV10": {"reaction_energy_eV": -0.92}, "notes_on_the_results": {"doubts": ["At 250 °C its product mostly falls back.", "One of its bonds parts where no saddle was located, so its saddle is that of another stage.", "On its path the molecule comes near its periodic image, so the values include that contact."]}}, {"equation": "Ru(EtCp)(dmpd) → Ru(EtCp)* + dmpd*", "doubts": ["Some of these results are doubtful; see the notes after them."], "r²SCAN+rVV10": {"reaction_energy_eV": -0.26}, "notes_on_the_results": {"doubts": ["At 250 °C its product mostly falls back.", "A stretch of its way has no located saddle, and a higher one may lie there.", "One of its bonds parts where no saddle was located, so its saddle is that of another stage.", "On its path the molecule comes near its periodic image, so the values include that contact.", "Its reaction energy is that of a lower form of the product, to which no way was calculated."]}}], "notes_on_the_results": {"doubts": ["The bound molecule comes within 2.6 Å of its periodic image, so its energy includes that contact."]}}}, "inhibitor_on_the_clean_surfaces": {"Cu(111)": {"cell": "0.88 nm², 64 atoms before the gas, 4×4 k-points and 540 eV", "whole_molecule": {"shortest_distances_Å": {"its O to the face's Cu": 2.08}, "bader_charge_of_the_bound_molecule_e": -0.03, "binding_energy_eV": {"r²SCAN+rVV10": -0.67, "rev-vdW-DF2": -0.47, "optB88-vdW": -0.52, "spread": "0.20 eV (30%)"}, "vibrations": "calculated", "desorption": {"log10_prefactor_per_second_at_250_C": 16.1, "log10_rate_constant_per_second": {"r²SCAN+rVV10": [9.0, 10.4, 11.3], "rev-vdW-DF2": [11.4, 12.3, 12.9], "optB88-vdW": [10.8, 11.8, 12.5], "spread": [2.4, 1.9, 1.6]}}}, "fastest_reaction_by_r²SCAN+rVV10_at_250_C": {"equation": "AcOH → OAc* + H*, by O–H scission", "doubts": ["Some of these results are doubtful; see the notes after them."], "sort": "scission of its O–H bond", "lengths_at_its_top_Å": {"O–H, parting": 1.51}, "bader_charge_of_the_gas's_atoms_at_its_end_e": -0.95, "vibrations": "calculated", "log10_prefactor_per_second_at_250_C": 13.1, "notes_on_the_results": {"doubts": ["By r²SCAN+rVV10 at 250 °C its H could return within a second, so its rate holds only if that H is carried off."]}}, "other_reactions": [{"equation": "AcOH → C₂H₃O₂* + H*, by C–H scission"}]}, "SiOCH": {"cell": "1.45 nm², 109 atoms before the gas, 1×1 k-points and 540 eV", "doubts": ["Some of these results are doubtful; see the notes after them."], "whole_molecule": {"shortest_distances_Å": {"its O to the face's H": 1.76, "its H to the face's O": 1.98}, "bader_charge_of_the_bound_molecule_e": 0.01, "binding_energy_eV": {"r²SCAN+rVV10": -0.85, "rev-vdW-DF2": -0.79, "optB88-vdW": -0.95, "HSE06-D3(BJ)": -0.86, "ωB97M-V": -0.85, "spread": "0.16 eV (19%)"}, "vibrations": "calculated", "desorption": {"log10_prefactor_per_second_at_250_C": 17.1, "log10_rate_constant_per_second": {"r²SCAN+rVV10": [8.2, 9.9, 11.1], "rev-vdW-DF2": [8.9, 10.5, 11.5], "optB88-vdW": [7.0, 8.9, 10.2], "HSE06-D3(BJ)": [8.1, 9.9, 11.0], "ωB97M-V": [8.2, 9.9, 11.1], "spread": [1.9, 1.6, 1.3]}}}, "fastest_reaction_by_r²SCAN+rVV10_at_250_C": {"equation": "OH* + AcOH → OAc* + H₂O", "sort": "condensation of its O–H with the face's O–H group", "lengths_at_its_top_Å": {"O–H, parting": 1.18, "Si–O, parting": 1.8, "H–O, forming": 1.21, "Si–O, forming": 1.83}, "reaction_energy_with_the_by_product_in_the_gas_eV": {"r²SCAN+rVV10": 0.08, "rev-vdW-DF2": 0.09, "optB88-vdW": 0.02, "HSE06-D3(BJ)": 0.06, "ωB97M-V": 0.04, "spread": "0.07 eV"}, "desorption_barrier_of_the_by_product_eV": {"r²SCAN+rVV10": 0.4, "rev-vdW-DF2": 0.36, "optB88-vdW": 0.4, "HSE06-D3(BJ)": 0.39, "ωB97M-V": 0.37, "spread": "0.04 eV (10%)"}, "vibrations": "calculated", "log10_prefactor_per_second_at_250_C": 11.6}, "other_reactions": [{"equation": "AcOH → OAc* + H*, by O–H scission, opening one of the face's Si–O bonds", "notes_on_the_results": {"doubts": ["At 250 °C its product mostly falls back."]}}], "notes_on_the_results": {"doubts": ["The search for poses also met a reacted state (AcOH → C₂H₄O₂(CH₃)*, with what it took from the face in brackets) at about -1.0 eV in r²SCAN+rVV10, below the bound molecule and every product on the surface that is given. No path to it is given, so the molecule may be held more firmly than these values and rates suggest."]}}}, "inhibitor_layers": {"Cu(111)": {"form": "a layer of C₂H₃O₂ from AcOH, held by O–Cu bonds (AcOH → C₂H₃O₂* + ½ H₂)", "molecules_in_the_cell": 10, "molecules_per_nm2": 6.7, "height_Å": 4.5, "bonds_to_the_face": {"O–Cu": {"for_each_molecule": 2.2, "mean_Å": 2.01}}, "share_of_the_face_hidden_from_above": 0.97, "widest_opening_from_above_Å": 0.6, "widest_opening_with_one_missing_Å": 2.1, "energy_of_adding_the_first_eV": {"r²SCAN+rVV10": -0.81, "rev-vdW-DF2": -0.52, "optB88-vdW": -0.62, "spread": "0.29 eV (36%)"}, "loss_by_heat": {"equation": "C₂H₃O₂* → C₂H₃O* + O*", "doubts": ["An acid's layer on a metal may also decompose by C–H scission, which wasn't searched, and so may go far sooner than this.", "Some of these results are doubtful; see the notes after them."], "reaction_energy_eV": {"r²SCAN+rVV10": 2.23, "rev-vdW-DF2": 2.28, "optB88-vdW": 2.32, "spread": "0.09 eV (4%)"}, "vibrations": "calculated and estimated", "log10_rate_of_crossing_its_top_per_molecule_per_second": {"r²SCAN+rVV10": [-14.0, -8.8, -5.3], "rev-vdW-DF2": [-14.0, -8.8, -5.3], "optB88-vdW": [-14.5, -9.2, -5.6], "spread": [0.5, 0.4, 0.3]}, "notes_on_the_results": {"doubts": ["By r²SCAN+rVV10 at 250 °C its product mostly falls back, so its rate of crossing is an upper limit on its decomposing by this path.", "In C₂H₃O₂* → C₂H₃O* + O* nothing was followed to the gas. Its products lie where the path ended, which may be far above their lowest places. So the molecule may decompose nearly as fast as it crosses that top.", "At the top of C₂H₃O₂* → CH₃* + CO₂ one of the face's Cu atoms is pulled 3.0 Å out of it. The top's energy includes that, so it isn't the reaction's on a flat face."]}}, "loss_by_H₂": {"equation": "C₂H₃O₂* + H₂ → AcOH + H*", "doubts": ["Some of these results are doubtful; see the notes after them."], "reaction_energy_with_the_by_product_in_the_gas_eV": {"r²SCAN+rVV10": 0.86, "rev-vdW-DF2": 0.68, "optB88-vdW": 0.94, "spread": "0.26 eV (30%)"}, "the_same_with_the_product_settled_to_a_lower_form_which_the_rates_do_not_use_eV": {"r²SCAN+rVV10": 0.64, "rev-vdW-DF2": 0.46, "optB88-vdW": 0.72, "spread": "0.26 eV (41%)"}, "vibrations": "calculated", "log10_rate_per_molecule_per_second": {"r²SCAN+rVV10": [-5.0, -3.4, -2.3], "rev-vdW-DF2": [-5.5, -3.8, -2.6], "optB88-vdW": [-6.1, -4.2, -3.0], "spread": [1.1, 0.8, 0.7]}, "notes_on_the_results": {"doubts": ["A stretch of its way has no located saddle, and a higher one may lie there."]}}}, "SiOCH": {"form": "a layer of C₂H₃O₂ from AcOH, held by O–Si bonds, in place of some of the face's OH (AcOH + OH* → C₂H₃O₂* + H₂O)", "doubts": ["Some of these results are doubtful; see the notes after them."], "molecules_in_the_cell": 1, "molecules_per_nm2": 0.7, "height_Å": 2.2, "bonds_to_the_face": {"O–Si": {"for_each_molecule": 1.0, "mean_Å": 1.66}}, "share_of_the_face_hidden_from_above": 0.12, "widest_opening_from_above_Å": 12.2, "face's_protons_left_in_the_cell": {"O–H": 1}, "energy_of_adding_the_first_eV": {"r²SCAN+rVV10": 0.01, "rev-vdW-DF2": 0.06, "optB88-vdW": -0.03, "HSE06-D3(BJ)": 0.01, "ωB97M-V": -0.04, "spread": "0.10 eV"}, "loss_by_H₂": {"equation": "C₂H₃O₂* + H₂ → AcOH + H*", "reaction_energy_with_the_by_product_in_the_gas_eV": {"r²SCAN+rVV10": 1.08, "rev-vdW-DF2": 0.92, "optB88-vdW": 1.07, "HSE06-D3(BJ)": 0.93, "ωB97M-V": 1.06, "spread": "0.16 eV (15%)"}, "vibrations": "calculated", "log10_rate_per_molecule_per_second": {"r²SCAN+rVV10": [-14.5, -11.2, -8.9], "rev-vdW-DF2": [-13.9, -10.6, -8.4], "optB88-vdW": [-14.7, -11.3, -8.9], "HSE06-D3(BJ)": [-14.0, -10.7, -8.5], "ωB97M-V": [-16.7, -12.9, -10.3], "spread": [2.8, 2.3, 1.9]}}, "notes_on_the_results": {"doubts": ["Molecules in another form might fill that."]}}}, "precursor_on_a_full_layer": {"Cu(111)": {"not_searched": ["The clean face's reaction Ru(EtCp)(dmpd) → Ru(EtCp)* + dmpd* wasn't searched here.", "The products of scission of one of its C–H bonds didn't keep their bonds as DFT relaxed them.", "The products of scission of its Ru–EtCp bond didn't keep their bonds as DFT relaxed them."], "whole_molecule": {"shortest_distances_Å": {"its C to an inhibitor's H": 2.7}, "height_of_its_Ru_above_the_undisturbed_layer's_highest_heavy_atom_Å": 4.6, "bader_charge_of_the_bound_molecule_e": 0.01, "binding_energy_eV": {"r²SCAN+rVV10": -0.44, "rev-vdW-DF2": -0.38, "optB88-vdW": -0.58, "spread": "0.20 eV (45%)"}, "vibrations": "estimated", "desorption": {"log10_rate_constant_per_second": {"r²SCAN+rVV10": ["at once", "at once", "at once"], "rev-vdW-DF2": ["at once", "at once", "at once"], "optB88-vdW": ["at once", "at once", "at once"]}}}}, "SiOCH": {"cell": "1.45 nm², with 114 atoms in the slab and its layer, 1×1 k-points and a cutoff of 540 eV", "not_searched": ["The clean face's reaction O–H* + Ru(EtCp)(dmpd) → O–Ru(dmpd)* + EtCpH wasn't searched here."], "whole_molecule": {"shortest_distances_Å": {"its H to the face's O": 2.45}, "height_of_its_Ru_above_the_undisturbed_layer's_highest_heavy_atom_Å": 1.4, "bader_charge_of_the_bound_molecule_e": 0.0, "binding_energy_eV": {"r²SCAN+rVV10": -0.67, "rev-vdW-DF2": -0.62, "optB88-vdW": -0.9, "HSE06-D3(BJ)": -0.79, "ωB97M-V": -0.77, "spread": "0.28 eV (42%)"}, "vibrations": "estimated", "desorption": {"log10_rate_constant_per_second": {"r²SCAN+rVV10": [12.2, "at once", "at once"], "rev-vdW-DF2": [12.8, "at once", "at once"], "optB88-vdW": [9.5, 11.3, 12.5], "HSE06-D3(BJ)": [10.9, 12.4, "at once"], "ωB97M-V": [11.0, 12.6, "at once"], "spread": [3.3, null, null]}}}}}, "precursor_on_a_layer_with_one_molecule_missing": {"Cu(111)": {"whole_molecule": {"shortest_distances_Å": {"its Ru to an inhibitor's H": 3.12}, "height_of_its_Ru_above_the_undisturbed_layer's_highest_heavy_atom_Å": 2.6, "bader_charge_of_the_bound_molecule_e": 0.01, "binding_energy_eV": {"r²SCAN+rVV10": -0.76, "rev-vdW-DF2": -0.6, "optB88-vdW": -0.9, "spread": "0.30 eV (39%)"}, "vibrations": "estimated", "desorption": {"log10_prefactor_per_second_at_250_C": 18.9, "log10_rate_constant_per_second": {"r²SCAN+rVV10": [11.2, 12.7, "at once"], "rev-vdW-DF2": ["at once", "at once", "at once"], "optB88-vdW": [9.5, 11.3, 12.5]}}}, "reactions": "The clean face's reaction Ru(EtCp)(dmpd) → Ru(EtCp)* + dmpd* wasn't searched here. The products of scission of one of its C–H bonds didn't keep their bonds as DFT relaxed them. The products of scission of its Ru–EtCp bond didn't keep their bonds as DFT relaxed them. The products of an attack at the O that anchors the inhibitor, with a ligand going to the face's Cu didn't keep their bonds as DFT relaxed them."}, "SiOCH": "The cell holds one molecule, so this is the clean surface."}, "comparison": {"about": "These are calculated steps on ideal slabs, and no forecast of whether or where a film grows, even where the methods agree. A rule that we built on such steps called 22 of 50 published cases of selective deposition rightly (44%), where always saying “no selectivity” gets 25. What follows comes from the same states as the rates above. The precursor's uptake is how often an empty site gains it for at least a second. Where the bound molecule stays that long, every collision is assumed to count, less any that a calculated saddle before that state turns back. Otherwise it's the collisions times the chance of its likeliest reaction that leaves its central atom there. It has a range where a product can fall back or carry that atom off, or where the whole molecule, if it ignored its neighbours, would fill most sites but leaves within a second, as the further step that uses that state up takes a second or no time. Where r²SCAN+rVV10 has a by-product leave within that second, its calculated exit is the further step, and gives no range. By our own criterion the inhibitor stays where a lone molecule takes the layer's form within 100 s at 100 Pa, and then can't return to the gas within a second. A form that loses an H to a metal, or an acidic one to a bare metallic nitride's N or a metal's adsorbed O (whose hop to the metal is assumed), stays instead unless it's over 0.2 eV uphill in free energy, with that H adsorbed or gone as H₂ at 0.1 Pa, and always where we lack the H's energy. The layer is then taken to be complete, unless heat removes one of its molecules, or takes one over the top of a scission on a metal (other than a β hydrogen's), within a second, which may only thin it, and the precursor then has no rate. Nor has it where a form that wouldn't last crosses such a top, or loses one of two fragments other than H, sooner than it returns to the gas. Otherwise, where no form stays the surface is taken to be clean, though a few molecules may still break there, and where only another form does, whose layer wasn't calculated, the precursor has no rate. A layer is full by our own cut-off on what a further molecule gains, and a missing molecule's site is as it was before the inhibitor came. Further bonds, cross-links and reactions of a molecule's leftover ligands are left out, and only a few sorts of loss were searched. A form that has given off a by-product is assumed not to return, though on a hydroxylated oxide it might, by taking a neighbouring OH's proton.", "the_inhibitor's_fate": {"Cu(111)": {"note": "These leave out a possible way of decomposing, which wasn't searched.", "r²SCAN+rVV10": ["stays", "stays", "stays"], "rev-vdW-DF2": ["stays", "stays", "stays but may not fill its layer"], "optB88-vdW": ["stays", "stays", "stays"]}, "SiOCH": {"note": "These leave out its decomposition, which has no calculated rate.", "r²SCAN+rVV10": ["stays", "stays", "stays"], "rev-vdW-DF2": ["stays", "stays", "stays"], "optB88-vdW": ["stays", "stays", "stays"], "HSE06-D3(BJ)": ["stays", "stays", "stays"], "ωB97M-V": ["stays", "stays", "stays"]}}, "log10_of_the_precursor's_uptake_on_Cu(111)_over_that_on_SiOCH": {"without the inhibitor": {"r²SCAN+rVV10": ["8.6 to 10.1", 7.9, 6.2], "rev-vdW-DF2": ["4.3 to 5.8", 3.9, 3.1], "optB88-vdW": ["1.7 to 3.2", 2.1, 1.4], "spread": [6.9, 5.8, 4.8]}}, "at_250_C": {"the inhibitor": "By r²SCAN+rVV10, on Cu(111) the inhibitor stays, and on SiOCH it stays. On Cu(111) the layer's form lasts only if the H that it loses is carried off. On Cu(111) the layer may decompose far sooner than calculated, by a scission that wasn't searched. On SiOCH the layer that we call full hides only 12% of the face, not counting any groups of the face's own. On SiOCH no rate is given for the layer's loss by heat.", "without the inhibitor": "By r²SCAN+rVV10, on Cu(111) the precursor is taken up by reacting (Ru(EtCp)(dmpd) → C₁₄H₁₉Ru* + H*, by C–H scission), at about 10^1 s⁻¹. On Cu(111) that holds only if the H that it loses doesn't return. On SiOCH the precursor is taken up by reacting (O–H* + Ru(EtCp)(dmpd) → O–Ru(EtCp)* + Hdmpd), at about 10^-7 s⁻¹. On SiOCH that reaction may have an easier way than the one that is given, so the rate may be too low. Its calculated uptake is at least tenfold faster on Cu(111) by all 3 methods."}}, "run_times": {"about": "Measured hours of all the calculations that this pair draws on, most of which other records share. A card is a GPU.", "programs": ["dft", "dft", "PET-MAD-S 1.6.0", "dft-python", "simple-dftd3 1.7"], "r²SCAN+rVV10": {"core_hours": 2429.3, "card_hours": 0.28}, "rev-vdW-DF2": {"core_hours": 179.12}, "optB88-vdW": {"core_hours": 226.73}, "HSE06-D3(BJ)": {"core_hours": 2.66, "card_hours": 0.18}, "ωB97M-V": {"core_hours": 42.89, "card_hours": 0.31}, "searches, and other runs": {"core_hours": 901.05, "card_hours": 0.31}}}